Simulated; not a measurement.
{"formula": "Hf4Al2CN", "space_group": "P-3m1", "property": "orbital make-up of the electronic states", "method": {"name": "r²SCAN, with Löwdin's projections of the states", "program": "our DFT code", "known_error": "In our tests on 61 crystals, our DFT code and VASP agreed within 0.05 eV on a centre and 1 point on a share nine times in ten, but another choice of orbitals often changes a share by 10 to 60% of itself, and typically moves a centre by 0.1 eV, or by 0.3 for an early metal's d and 0.7 for a metal's p."}, "notes": ["Our DFT code projects the states on free atoms' orbitals, made orthogonal by Löwdin's method, and our own script averages over energy, so counts and shares are approximate.", "A shell's centre is the mean energy of the middle 80% of its filled states, over all its element's atoms, and its marks are the means around their 10% and 90% points. Its count includes its share of the bonds, so a formally empty shell has one too.", "What a shell has below the lowest energy that is counted, as in the 2s bands of N, O and F, is left out, so its count can be short.", "Energies are from the Fermi level, and states are counted down to −12 eV. A shell may have gaps between its marks, so its centre is a mean and needn't be a level. Weight in a distant band can pull a mark far out, and the centre too.", "Densities of states are of both spins, and are converged to about 5%, except beside narrow peaks and in dips. Those at the Fermi level are averaged over about 0.1 eV, so beside a steep edge they take in its tail.", "The rest of the states lies in shells that aren't named, such as most elements' outer s, or in no orbital, as between the atoms. Most metals' empty p shells aren't projected on, so their neighbours' counts and shares take in part of that weight.", "These states are calculated without spin–orbit coupling, which would split Hf 5d."], "values": {"filled_shells": {"Hf 5d": {"electrons_per_atom": 2.9, "centre_eV": -2.79, "lower_mark_eV": -6.9, "upper_mark_eV": -0.5}, "Al 3p": {"electrons_per_atom": 2.2, "centre_eV": -2.53, "lower_mark_eV": -6.2, "upper_mark_eV": -0.9}, "C 2p": {"electrons_per_atom": 3.3, "centre_eV": -3.42, "lower_mark_eV": -5.2, "upper_mark_eV": -2.1}, "N 2p": {"electrons_per_atom": 4.0, "centre_eV": -5.74, "lower_mark_eV": -7.1, "upper_mark_eV": -4.3}}, "states_at_the_fermi_level_per_eV_per_atom": 0.37, "mean_states_per_eV_per_atom_in_ranges_from_the_fermi_level": {"−1.5 to 0 eV": 0.5, "−0.3 to 0 eV": 0.36, "0 to 0.3 eV": 0.29, "0 to 1.5 eV": 0.33}, "shares_at_the_fermi_level_percent": {"Hf 5d": 78, "Al 3p": 11, "C 2p": 2, "N 2p": 1, "the rest": 8}, "states_at_the_fermi_level_per_eV_per_atom_of_its_element": {"Hf 5d": 0.58, "Al 3p": 0.16, "C 2p": 0.048, "N 2p": 0.042}}, "structure": {"cell": {"a": 3.225, "c": 14.264}, "sites": [["Hf", "2d", "1/3", "2/3", 0.0889], ["Hf", "2d", "1/3", "2/3", 0.4119], ["Al", "2d", "1/3", "2/3", 0.7478], ["C", "1a", 0, 0, 0], ["N", "1b", 0, 0, 0.5]], "relaxed_in": "r²SCAN", "starting_structure": "a calculated one, made by putting other elements into a structure from the Materials Project or the Crystallography Open Database and relaxing it with the learned potential PET-OMat"}, "ground_state": {"method": "r²SCAN", "program": "our DFT code", "energy_above_hull_meV_per_atom": 56, "magnetic_order": "none"}, "notes_on_the_results": {"notes": ["Within 1.5 eV of the Fermi level the density of states, per eV and atom and averaged over about 0.1 eV, is highest (0.88) at −1.20 eV. It stays above half of that from −2.68 to −0.93 eV, which reaches beyond those 1.5 eV. Within 1.5 eV of the Fermi level it is lowest (0.25) at +0.25 eV."]}, "run_times": {"this_property": ["Our DFT code, r²SCAN single point with density of states (8 atoms, 507 k-points, 2,645-point k-mesh for the density of states): 16 s on 16 vCPUs (AMD EPYC)."]}}